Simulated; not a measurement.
{"formula": "SmOCl", "space_group": "P4/nmm", "property": "Seebeck coefficient against doping and temperature", "of": {"carriers": "holes"}, "method": {"name": "Boltzmann equation at a constant relaxation time, on HSE06's bands without spin–orbit coupling, as our own script fitted them to its levels and r²SCAN's", "program": "Our DFT code and BoltzTraP2 26.3.1", "known_error": "In our only tests with gaps over 1 eV in r²SCAN, on three oxides and TiCoSb, whose gaps reach 2.2 eV, it fell short of all 14 measured coefficients, typically by a third. Those tests were with spin–orbit coupling."}, "notes": ["BoltzTraP2 interpolated the bands from 237 k-points that symmetry leaves distinct, and misses further points near the edges by about 2 meV.", "Each mass is that of one parabolic band with as many holes and the same conductivity or Seebeck coefficient.", "The values without an axis are for grains of all orientations side by side.", "While one sign of carrier conducts, the coefficient depends on how the relaxation time changes with energy, and not on its length. The second set of values has scattering in proportion to the density of states, which in doped crystals missed measurements by more, nearly always falling short, and sometimes had the wrong sign.", "Doping only moves the Fermi level in the static crystal's bands, which is crude at 10²¹ per cm³. Phonon drag and polarons are left out, and whether the crystal can be so doped or so heated isn't calculated.", "The remaining notes are on the crystal's structure and ground state.", "Sm is calculated as trivalent, with its 4f electrons held in the core, so their moment and levels are left out. Its PAW file is pslibrary's, regenerated with an added f projector that was set by agreement with VASP.", "Sm's empty 4f level may really lie below the conduction band, and narrow the gap.", "The gap in r²SCAN is usually too narrow, unless a real 4f level lies inside it."], "caution": "Some of these results are doubtful; see the notes after them.", "values": {"net_doping_per_cm3": [1e+18, 1e+19, 1e+20, 1e+21], "seebeck_coefficient_microvolt_per_K": {"300 K": [702, 504, 311, 146], "600 K": [810, 612, 415, 226], "900 K": [860, 661, 463, 268]}, "seebeck_coefficient_with_scattering_by_density_of_states_microvolt_per_K": {"300 K": [619, 421, 228, 70], "600 K": [737, 539, 342, 165], "900 K": [804, 606, 409, 220]}, "seebeck_coefficient_by_axis_microvolt_per_K": {"a": {"300 K": [705, 507, 313, 149], "600 K": [811, 613, 416, 226], "900 K": [857, 658, 460, 265]}, "c": {"300 K": [689, 491, 297, 132], "600 K": [805, 607, 410, 225], "900 K": [875, 677, 479, 287]}}, "conductivity_over_relaxation_time_1e18_per_ohm_m_s": {"300 K": [0.017, 0.17, 1.7, 15], "600 K": [0.013, 0.13, 1.3, 12], "900 K": [0.011, 0.11, 1.1, 11]}, "conductivity_over_relaxation_time_by_axis_1e18_per_ohm_m_s": {"a": {"300 K": [0.022, 0.22, 2.1, 19], "600 K": [0.017, 0.17, 1.7, 16], "900 K": [0.014, 0.14, 1.4, 14]}, "c": {"300 K": [0.0088, 0.088, 0.85, 6.9], "600 K": [0.0061, 0.061, 0.6, 5.5], "900 K": [0.0053, 0.053, 0.53, 5.2]}}, "fermi_level_below_the_valence_band_top_eV": {"300 K": [-0.14, -0.08, -0.02, 0.06], "600 K": [-0.36, -0.24, -0.12, 0.01], "900 K": [-0.59, -0.41, -0.23, -0.05]}, "conductivity_mass_in_electron_masses": {"300 K": [1.6, 1.6, 1.6, 1.9], "600 K": [2.1, 2.1, 2.1, 2.3], "900 K": [2.5, 2.5, 2.5, 2.6]}, "seebeck_mass_in_electron_masses": {"300 K": [5.0, 5.1, 5.1, 5.9], "600 K": [5.8, 5.8, 5.8, 6.0], "900 K": [5.7, 5.7, 5.7, 5.7]}, "highest_power_factor_over_relaxation_time_1e10_W_per_m_K2_s": {"300 K": 32, "600 K": 64, "900 K": 79}, "doping_at_that_power_factor_per_cm3": {"300 K": 1e+21, "600 K": 1e+21, "900 K": 1e+21}, "seebeck_coefficient_at_that_power_factor_microvolt_per_K": {"300 K": 146, "600 K": 226, "900 K": 268}, "gap_of_these_bands_eV": 6.2}, "structure": {"origin_choice": 2, "cell": {"a": 3.985, "c": 6.743}, "sites": [["Sm", "2c", 0.25, 0.25, 0.1719], ["O", "2a", 0.75, 0.25, 0], ["Cl", "2c", 0.25, 0.25, 0.6285]], "relaxed_in": "r²SCAN", "starting_structure": "a measured one from the Crystallography Open Database"}, "ground_state": {"method": "r²SCAN", "program": "our DFT code", "energy_above_hull_meV_per_atom": 0, "magnetic_order_without_4f_moments": "none"}, "notes_on_the_results": {"notes": ["The bands are r²SCAN's, corrected by a fit to HSE06's own levels at 60 k-points. Near the edges the fit misses a point that is left out of it by about 5 meV, on average.", "The bands have a gap of 6.20 eV, against a gap of 5.34 eV in r²SCAN. The 4f electrons of Sm are held in the core. That leaves out their moments, which would scatter the carriers, and their levels, which may lie in the gap and trap them.", "Within 0.3 eV of their top, the valence bands have maxima at Γ (one valley, shared by 2 bands), at a point near k = (0.21, 0, 0.5) (4 valleys, 0.07 eV lower), at a point near k = (0.27, 0, 0.47) (4 valleys, 0.15 eV lower) and at a point near k = (0.18, 0.15, 0.5) (4 valleys, 0.29 eV lower). Here k is in the reciprocal axes of the conventional cell. Valleys with a barrier of under 15 meV between them count as one.", "These bands leave out spin–orbit coupling, which our DFT code can't give with the PAW files that we made to hold 4f in the core. It would change the coefficient wherever it splits or moves a band's edge, and may well split the holes', which several bands share. In VASP's r²SCAN, the bands have a gap of 5.26 eV with it, and a gap of 5.32 eV without.", "The highest power factor is sought among the dopings of 10¹⁷ to 10²¹ per cm³ that give the coefficient the carriers' own sign, and leave the Fermi level within 0.5 eV of the gap. At 300, 600 and 900 K it is still rising at one of those limits.", "The remaining notes are on the crystal's structure and ground state.", "Only estimates put some other structures of this formula higher, so one may still be lower. They rest partly on a stored DFT result in VASP's r²SCAN, shifted by a fit to the scale of our DFT code's r²SCAN, and partly on a structure that a learned potential relaxed, and DFT didn't."]}, "run_times": {"this_property": ["Our DFT code, r²SCAN single point with band energies, 5 runs (6 atoms, 96 k-points): from 7 s (bands at 12 k-points) to 13 s (bands at 85 k-points) on 4 vCPUs (Intel Xeon), summing to 47 s.", "Gaussian-process model of a hybrid's correction to the bands, 3 runs: 1 to 2 s each on 4 vCPUs (AMD EPYC), summing to 5 s.", "Our DFT code, HSE06 single point with band energies, 2 runs (6 atoms, 75 k-points, light settings): 74 s (bands at 20 k-points) and 2.0 min (bands at 28 k-points) on 16 vCPUs (AMD EPYC).", "BoltzTraP2, band interpolation and Boltzmann transport (6 atoms, 10 bands, 237 irreducible k-points): 6 s on 4 vCPUs (AMD EPYC).", "BoltzTraP2, band interpolation and search for valleys (6 atoms, 10 bands, 237 irreducible k-points): 4 s on 4 vCPUs (AMD EPYC).", "Together these used 56 vCPU-minutes."]}}